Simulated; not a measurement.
{"formula": "Cs3Ag2MnCl8", "space_group": "P-3m1", "property": "plasma frequency and Fermi velocity", "method": {"name": "r²SCAN+U+rVV10 (U = 1.7 eV on Mn)", "program": "The DFT code and BoltzTraP2 26.3.1", "known_error": "In our tests on 28 metals, its plasma frequencies missed the measured ones by 13% in the median and were mostly too high, most of all in the magnets Fe and FeSn, at 1.7 and 2.6 times the measured."}, "notes": ["BoltzTraP2 interpolated the bands from 182 irreducible k-points. The sums over the Fermi surface are at 300 K, without spin–orbit coupling. The plasma frequency is Drude's, unscreened. All electrons are taken to have one mean free path λ, which isn't calculated. Correlations that make electrons heavier are left out.", "These figures depend on the U, and this method can leave a real Mott insulator metallic.", "These are the figures of the magnetic order that is given, and can change much with that order.", "The remaining notes are on the crystal's structure and ground state.", "r²SCAN+U+rVV10 can choose the wrong magnetic order, or give one to a crystal that really has none."], "caution": "Some of these results are doubtful; see the notes after them.", "structure": {"cell": {"a": 7.089, "c": 9.803}, "sites": [["Cs", "1a", 0, 0, 0], ["Cs", "2d", "1/3", "2/3", 0.3708], ["Ag", "2d", "1/3", "2/3", 0.7977], ["Mn", "1b", 0, 0, 0.5], ["Cl", "2d", "1/3", "2/3", 0.0404], ["Cl", "6i", 0.1588, 0.8412, 0.6519]], "relaxed_in": "r²SCAN+U+rVV10 (U = 1.7 eV on Mn)", "starting_structure": "a calculated one from the Alexandria database"}, "values": {"plasma_frequency_eV": 0.77, "rms_fermi_velocity_1e5_m_per_s": 2.13, "resistivity_times_mean_free_path_1e-16_ohm_m2": 187, "lowest_plasma_frequency_eV": 0.09, "highest_plasma_frequency_eV": 0.94, "resistivity_times_mean_free_path_along_best_axis_1e-16_ohm_m2": 125, "resistivity_times_mean_free_path_along_worst_axis_1e-16_ohm_m2": null, "spin_polarisation_of_current_percent": 100}, "ground_state": {"method": "r²SCAN+U+rVV10", "program": "dft", "energy_above_hull_meV_per_atom": 85, "magnetic_order": "ferromagnetic", "kind_of_order_is_decided_in_this_method": false}, "notes_on_the_results": {"notes": ["The plasma frequency is 0.94 eV in the ab plane and 0.09 along c, with a root mean square of 0.77.", "The resistivity times λ is 125 × 10⁻¹⁶ Ω m² in the ab plane and 9500 along c, with a harmonic mean of 187. A product of over 999 isn't given as a value, since it is only rough, and the k-mesh's noise can make it far too low.", "The mean plasma frequency is 0.77 eV for the majority spin and 0.00 eV for the minority spin, which add in squares. In these sums the two spins have 0.15 and 0.00 states per eV and atom. With one relaxation time, the current's spin polarisation is 100%, in favour of the majority spin.", "A plasma frequency under 0.2 eV may be mostly the k-mesh's noise.", "The remaining notes are on the crystal's structure and ground state.", "The magnetic order is undecided, since the lowest states are too close to rank with confidence.", "The Mn ions lie on a symmetry axis and, by a rough count from the net moment, may have their d level partly filled. Uniform strains that split it led to no clearly lower state, but no run started from a Jahn–Teller distortion that alternates from ion to ion. So r²SCAN+U+rVV10 could have missed a gap that needs such a distortion, or an order of the orbitals or charges.", "The ground state's Fermi level lies about 0.2 eV below a gap of about 3.3 eV, with 1 hole between them for every 14 atoms.", "The crystal comes out as a metal with its U, which suits insulators: a U favours moments, and an order of charges or orbitals that would open a gap can be missed."]}, "run_times": {"this_property": ["r²SCAN+U+rVV10 single point with band energies, 5 runs (14 atoms, 288 k-points, spin-polarised): from 35 s (bands at 31 k-points) to 2.0 min (bands at 320 k-points) on 16 vCPUs (Intel Xeon), summing to 6.6 min.", "BoltzTraP2, band interpolation and Boltzmann transport, 3 runs (14 atoms, 2 bands): from 2 s (182 irreducible k-points) to 3 s (80 irreducible k-points) on 4 vCPUs (AMD EPYC), summing to 8 s.", "Together these used 1.8 vCPU-hours."]}}